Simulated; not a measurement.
{"material": "amorphous Pr₀.₇Ga₀.₃O₁.₅ on GaN", "family": "amorphous insulators on GaN and silicon carbide", "design": {"channel": "GaN", "host": "Pr", "guest": "Ga", "share": 0.3, "nitrogen": 0}, "what": "one periodic stack of amorphous Pr₀.₇Ga₀.₃O₁.₅ and GaN(0001), with two interfaces", "formula": "Ga132Pr28H18N120O69", "method": "Quenched from the melt with the learned potential PET-MAD, and partly relaxed in r²SCAN (our DFT code) with the channel's inner planes held. The barriers use this stack's line-up, HSE06 edges for the channel, and dielectric-dependent PBE0 edges for the vibrating glass. The channel is two mirrored halves, whose backs are capped with hydrogen and face each other across a gap.", "check_against_measurements": {"summary": "Barriers for holes were compared with 18 photoemission values from three groups, mostly of simple oxides on GaN. A change of insulator within one group's values was 0.63 eV off, against 1.03 eV for predicting no change, but among the metal oxides alone it was hardly better than predicting no change. Barriers for electrons failed the same check (1.6 eV off, no better than no change), and oxynitrides, the interface's own dipole and the other properties are unchecked.", "properties": {"barrier for holes": {"bar": "missed, with an error in a change of 0.63 eV, where 0.5 was allowed and predicting no change gives 1.03", "least_change_taken_as_resolved": "0.65 eV"}}, "failed": {"barrier for electrons": "an error in a change of 1.63 eV, against a bar of 0.50 and 1.60 for predicting no change"}}, "known_limit": "Against 12 measured cases on GaN and SiC, ten of this method's conduction edges were within about 0.8 eV, as often high as low. MgO's was about 3 eV too low, and that of an oxide of Al and Ti 1.5 eV too high. So a change in the barrier for electrons between insulators was no better than predicting none. Where our DFT code holds a lanthanide's 4f shell in the core, it uses pslibrary's PAW files with an added f projector. That projector was set by agreement with VASP, so a repeat in VASP isn't wholly independent.", "caveats": ["The learned potential treated Pr as La. DFT has Pr with its 4f shell in the core, so the edges leave out any 4f levels.", "By our own rule, a cell is partly crystallised if its cations' strongest Bragg peak is over half a perfect crystal's. Glassy ones have 0.15 to 0.4 of it, and some lie between.", "The hybrid's gaps of these glasses can miss those of real films by about 2 eV either way. Silica's is 9.9 eV against a measured 8.9 (Afanas'ev and Stesmans, 2000), and MgO's barriers on GaN are 2.3 eV for holes and 0.1 for electrons, against a measured 1.2 and 2.8 (Supardan and colleagues, 2019)."], "quench_ps": 13.8, "partly_crystallised": false, "strongest_bragg_peak_of_the_cations": 0.338, "barriers_ev": {"electrons": 1.826, "holes": 0.173}, "r2scan_gap_at_one_k_point_ev": 1.346, "largest_force_left_ev_angstrom": 0.264, "structure_from_learned_potential": {"lattice_angstrom": [[9.567, 5.524, 0.0], [-9.567, 5.524, 0.0], [0.0, 0.0, 47.098]], "sites_fractional": [["Ga", 0.9985, 0.4999, 0.5965], ["Ga", 0.171, 0.8381, 0.5968], ["Ga", 0.9913, 0.9913, 0.5948], ["Ga", 0.1729, 0.3247, 0.5964], ["Ga", 0.3239, 0.6536, 0.5953], ["Ga", 0.3351, 0.1633, 0.587], ["Ga", 0.5007, 0.4975, 0.5982], ["Ga", 0.6612, 0.8266, 0.5944], ["Ga", 0.508, 0.9987, 0.5985], ["Ga", 0.6678, 0.3245, 0.5939], ["Ga", 0.834, 0.6633, 0.5952], ["Ga", 0.8379, 0.171, 0.5949], ["N", 0.1638, 0.668, 0.5824], ["N", 0.3412, 0.9987, 0.5823], ["N", 0.1631, 0.1552, 0.5811], ["N", 0.3357, 0.4923, 0.5822], ["N", 0.4929, 0.8259, 0.5828], ["N", 0.5018, 0.3322, 0.582], ["N", 0.6659, 0.6619, 0.5823], ["N", 0.8293, 0.9984, 0.5817], ["N", 0.6685, 0.161, 0.5812], ["N", 0.8313, 0.4954, 0.5815], ["N", 0.0003, 0.83, 0.5823], ["N", 0.0082, 0.3354, 0.583], ["Ga", 0.1661, 0.6666, 0.5409], ["Ga", 0.3345, 0.9971, 0.5399], ["Ga", 0.1643, 0.1656, 0.5393], ["Ga", 0.3342, 0.4992, 0.5408], ["Ga", 0.4988, 0.8325, 0.5411], ["Ga", 0.5024, 0.3362, 0.5397], ["Ga", 0.6665, 0.6659, 0.5407], ["Ga", 0.8324, 0.9999, 0.5403], ["Ga", 0.6665, 0.1652, 0.5402], ["Ga", 0.8339, 0.5, 0.5404], ["Ga", 0.0001, 0.8326, 0.5406], ["Ga", 0.0013, 0.3342, 0.541], ["N", 0.0, 0.5, 0.527], ["N", 0.1667, 0.8333, 0.527], ["N", 0.0, 0.0, 0.527], ["N", 0.1667, 0.3333, 0.527], ["N", 0.3333, 0.6667, 0.527], ["N", 0.3333, 0.1667, 0.527], ["N", 0.5, 0.5, 0.527], ["N", 0.6667, 0.8333, 0.527], ["N", 0.5, 0.0, 0.527], ["N", 0.6667, 0.3333, 0.527], ["N", 0.8333, 0.6667, 0.527], ["N", 0.8333, 0.1667, 0.527], ["Ga", 0.0, 0.5, 0.4854], ["Ga", 0.1667, 0.8333, 0.4854], ["Ga", 0.0, 0.0, 0.4854], ["Ga", 0.1667, 0.3333, 0.4854], ["Ga", 0.3333, 0.6667, 0.4854], ["Ga", 0.3333, 0.1667, 0.4854], ["Ga", 0.5, 0.5, 0.4854], ["Ga", 0.6667, 0.8333, 0.4854], ["Ga", 0.5, 0.0, 0.4854], ["Ga", 0.6667, 0.3333, 0.4854], ["Ga", 0.8333, 0.6667, 0.4854], ["Ga", 0.8333, 0.1667, 0.4854], ["N", 0.1667, 0.6667, 0.4718], ["N", 0.3333, 1.0, 0.4718], ["N", 0.1667, 0.1667, 0.4718], ["N", 0.3333, 0.5, 0.4718], ["N", 0.5, 0.8333, 0.4718], ["N", 0.5, 0.3333, 0.4718], ["N", 0.6667, 0.6667, 0.4718], ["N", 0.8333, 1.0, 0.4718], ["N", 0.6667, 0.1667, 0.4718], ["N", 0.8333, 0.5, 0.4718], ["N", 0.0, 0.8333, 0.4718], ["N", 1.0, 0.3333, 0.4718], ["Ga", 0.1667, 0.6667, 0.4303], ["Ga", 0.3333, 1.0, 0.4303], ["Ga", 0.1667, 0.1667, 0.4303], ["Ga", 0.3333, 0.5, 0.4303], ["Ga", 0.5, 0.8333, 0.4303], ["Ga", 0.5, 0.3333, 0.4303], ["Ga", 0.6667, 0.6667, 0.4303], ["Ga", 0.8333, 1.0, 0.4303], ["Ga", 0.6667, 0.1667, 0.4303], ["Ga", 0.8333, 0.5, 0.4303], ["Ga", 0.0, 0.8333, 0.4303], ["Ga", 1.0, 0.3333, 0.4303], ["N", 0.0, 0.5, 0.4167], ["N", 0.1667, 0.8333, 0.4167], ["N", 0.0, 0.0, 0.4167], ["N", 0.1667, 0.3333, 0.4167], ["N", 0.3333, 0.6667, 0.4167], ["N", 0.3333, 0.1667, 0.4167], ["N", 0.5, 0.5, 0.4167], ["N", 0.6667, 0.8333, 0.4167], ["N", 0.5, 0.0, 0.4167], ["N", 0.6667, 0.3333, 0.4167], ["N", 0.8333, 0.6667, 0.4167], ["N", 0.8333, 0.1667, 0.4167], ["Ga", 0.0, 0.5, 0.3751], ["Ga", 0.1667, 0.8333, 0.3751], ["Ga", 0.0, 0.0, 0.3751], ["Ga", 0.1667, 0.3333, 0.3751], ["Ga", 0.3333, 0.6667, 0.3751], ["Ga", 0.3333, 0.1667, 0.3751], ["Ga", 0.5, 0.5, 0.3751], ["Ga", 0.6667, 0.8333, 0.3751], ["Ga", 0.5, 0.0, 0.3751], ["Ga", 0.6667, 0.3333, 0.3751], ["Ga", 0.8333, 0.6667, 0.3751], ["Ga", 0.8333, 0.1667, 0.3751], ["N", 0.1667, 0.6667, 0.3616], ["N", 0.3333, 1.0, 0.3616], ["N", 0.1667, 0.1667, 0.3616], ["N", 0.3333, 0.5, 0.3616], ["N", 0.5, 0.8333, 0.3616], ["N", 0.5, 0.3333, 0.3616], ["N", 0.6667, 0.6667, 0.3616], ["N", 0.8333, 1.0, 0.3616], ["N", 0.6667, 0.1667, 0.3616], ["N", 0.8333, 0.5, 0.3616], ["N", 0.0, 0.8333, 0.3616], ["N", 1.0, 0.3333, 0.3616], ["H", 0.3333, 1.0, 0.3399], ["H", 0.1667, 0.1667, 0.3399], ["H", 0.3333, 0.5, 0.3399], ["H", 0.5, 0.8333, 0.3399], ["H", 0.6667, 0.6667, 0.3399], ["H", 0.6667, 0.1667, 0.3399], ["H", 0.8333, 0.5, 0.3399], ["H", 0.0, 0.8333, 0.3399], ["H", 1.0, 0.3333, 0.3399], ["Ga", 0.9996, 0.4944, 0.9979], ["Ga", 0.1677, 0.8282, 0.9986], ["Ga", 0.0117, 0.0036, 0.9988], ["Ga", 0.1671, 0.3323, 0.9978], ["Ga", 0.3353, 0.6656, 0.0062], ["Ga", 0.3369, 0.1724, 0.0015], ["Ga", 0.5019, 0.4997, 0.0007], ["Ga", 0.6823, 0.8351, 0.9976], ["Ga", 0.5026, 0.0019, 0.0067], ["Ga", 0.6706, 0.3366, 0.0023], ["Ga", 0.8352, 0.6661, 0.0075], ["Ga", 0.8368, 0.1626, 0.9985], ["N", 0.1672, 0.663, 0.0135], ["N", 0.333, 0.9985, 0.0133], ["N", 0.1717, 0.1714, 0.0143], ["N", 0.3358, 0.5001, 0.0139], ["N", 0.508, 0.8341, 0.0111], ["N", 0.5041, 0.3362, 0.0153], ["N", 0.6674, 0.6659, 0.0145], ["N", 0.8413, 0.9993, 0.0133], ["N", 0.6703, 0.1671, 0.0139], ["N", 0.8386, 0.5009, 0.0149], ["N", 0.0047, 0.8324, 0.0135], ["N", 0.9998, 0.3306, 0.0129], ["Ga", 0.1645, 0.6656, 0.0555], ["Ga", 0.3315, 0.0001, 0.0557], ["Ga", 0.1667, 0.1677, 0.0552], ["Ga", 0.3326, 0.4973, 0.0558], ["Ga", 0.5025, 0.8331, 0.0562], ["Ga", 0.5003, 0.3337, 0.056], ["Ga", 0.6653, 0.6664, 0.0561], ["Ga", 0.8353, 0.0006, 0.0546], ["Ga", 0.6696, 0.1685, 0.056], ["Ga", 0.8346, 0.4991, 0.0564], ["Ga", 0.002, 0.8356, 0.0557], ["Ga", 0.0004, 0.3329, 0.0543], ["N", 0.0, 0.5, 0.0687], ["N", 0.1667, 0.8333, 0.0687], ["N", 0.0, 0.0, 0.0687], ["N", 0.1667, 0.3333, 0.0687], ["N", 0.3333, 0.6667, 0.0687], ["N", 0.3333, 0.1667, 0.0687], ["N", 0.5, 0.5, 0.0687], ["N", 0.6667, 0.8333, 0.0687], ["N", 0.5, 0.0, 0.0687], ["N", 0.6667, 0.3333, 0.0687], ["N", 0.8333, 0.6667, 0.0687], ["N", 0.8333, 0.1667, 0.0687], ["Ga", 0.0, 0.5, 0.1103], ["Ga", 0.1667, 0.8333, 0.1103], ["Ga", 0.0, 0.0, 0.1103], ["Ga", 0.1667, 0.3333, 0.1103], ["Ga", 0.3333, 0.6667, 0.1103], ["Ga", 0.3333, 0.1667, 0.1103], ["Ga", 0.5, 0.5, 0.1103], ["Ga", 0.6667, 0.8333, 0.1103], ["Ga", 0.5, 0.0, 0.1103], ["Ga", 0.6667, 0.3333, 0.1103], ["Ga", 0.8333, 0.6667, 0.1103], ["Ga", 0.8333, 0.1667, 0.1103], ["N", 0.1667, 0.6667, 0.1239], ["N", 0.3333, 1.0, 0.1239], ["N", 0.1667, 0.1667, 0.1239], ["N", 0.3333, 0.5, 0.1239], ["N", 0.5, 0.8333, 0.1239], ["N", 0.5, 0.3333, 0.1239], ["N", 0.6667, 0.6667, 0.1239], ["N", 0.8333, 1.0, 0.1239], ["N", 0.6667, 0.1667, 0.1239], ["N", 0.8333, 0.5, 0.1239], ["N", 0.0, 0.8333, 0.1239], ["N", 1.0, 0.3333, 0.1239], ["Ga", 0.1667, 0.6667, 0.1654], ["Ga", 0.3333, 1.0, 0.1654], ["Ga", 0.1667, 0.1667, 0.1654], ["Ga", 0.3333, 0.5, 0.1654], ["Ga", 0.5, 0.8333, 0.1654], ["Ga", 0.5, 0.3333, 0.1654], ["Ga", 0.6667, 0.6667, 0.1654], ["Ga", 0.8333, 1.0, 0.1654], ["Ga", 0.6667, 0.1667, 0.1654], ["Ga", 0.8333, 0.5, 0.1654], ["Ga", 0.0, 0.8333, 0.1654], ["Ga", 1.0, 0.3333, 0.1654], ["N", 0.0, 0.5, 0.179], ["N", 0.1667, 0.8333, 0.179], ["N", 0.0, 0.0, 0.179], ["N", 0.1667, 0.3333, 0.179], ["N", 0.3333, 0.6667, 0.179], ["N", 0.3333, 0.1667, 0.179], ["N", 0.5, 0.5, 0.179], ["N", 0.6667, 0.8333, 0.179], ["N", 0.5, 0.0, 0.179], ["N", 0.6667, 0.3333, 0.179], ["N", 0.8333, 0.6667, 0.179], ["N", 0.8333, 0.1667, 0.179], ["Ga", 0.0, 0.5, 0.2206], ["Ga", 0.1667, 0.8333, 0.2206], ["Ga", 0.0, 0.0, 0.2206], ["Ga", 0.1667, 0.3333, 0.2206], ["Ga", 0.3333, 0.6667, 0.2206], ["Ga", 0.3333, 0.1667, 0.2206], ["Ga", 0.5, 0.5, 0.2206], ["Ga", 0.6667, 0.8333, 0.2206], ["Ga", 0.5, 0.0, 0.2206], ["Ga", 0.6667, 0.3333, 0.2206], ["Ga", 0.8333, 0.6667, 0.2206], ["Ga", 0.8333, 0.1667, 0.2206], ["N", 0.1667, 0.6667, 0.2342], ["N", 0.3333, 1.0, 0.2342], ["N", 0.1667, 0.1667, 0.2342], ["N", 0.3333, 0.5, 0.2342], ["N", 0.5, 0.8333, 0.2342], ["N", 0.5, 0.3333, 0.2342], ["N", 0.6667, 0.6667, 0.2342], ["N", 0.8333, 1.0, 0.2342], ["N", 0.6667, 0.1667, 0.2342], ["N", 0.8333, 0.5, 0.2342], ["N", 0.0, 0.8333, 0.2342], ["N", 1.0, 0.3333, 0.2342], ["H", 0.3333, 1.0, 0.2558], ["H", 0.1667, 0.1667, 0.2558], ["H", 0.3333, 0.5, 0.2558], ["H", 0.5, 0.8333, 0.2558], ["H", 0.6667, 0.6667, 0.2558], ["H", 0.6667, 0.1667, 0.2558], ["H", 0.8333, 0.5, 0.2558], ["H", 0.0, 0.8333, 0.2558], ["H", 1.0, 0.3333, 0.2558], ["Pr", 0.1966, 0.6183, 0.7398], ["O", 0.5035, 0.4975, 0.9617], ["O", 0.8783, 0.8303, 0.8375], ["Pr", 0.7559, 0.7443, 0.6746], ["O", 0.8657, 0.4821, 0.8263], ["O", 0.7676, 0.3303, 0.7738], ["O", 0.0177, 0.8739, 0.6859], ["O", 0.3113, 0.1174, 0.8546], ["O", 0.921, 0.2819, 0.6983], ["O", 0.0487, 0.1119, 0.7412], ["Pr", 0.6259, 0.7278, 0.8604], ["Pr", 0.0007, 0.8782, 0.7356], ["O", 0.7669, 0.975, 0.6832], ["O", 0.7756, 0.8716, 0.7636], ["Pr", 0.9725, 0.6773, 0.7989], ["O", 0.8064, 0.129, 0.9608], ["Ga", 0.6257, 0.9745, 0.804], ["Ga", 0.813, 0.0038, 0.6453], ["O", 0.187, 0.2832, 0.6338], ["O", 0.7685, 0.7071, 0.7219], ["O", 0.1901, 0.2966, 0.6945], ["O", 0.2885, 0.611, 0.633], ["Ga", 0.6093, 0.1783, 0.7606], ["O", 0.7317, 0.566, 0.7833], ["Pr", 0.4381, 0.7873, 0.6617], ["Pr", 0.9856, 0.3512, 0.7969], ["O", 0.1375, 0.602, 0.7909], ["O", 0.2761, 0.9555, 0.7373], ["O", 0.9885, 0.6537, 0.7455], ["Pr", 0.4767, 0.0556, 0.8666], ["O", 0.1883, 0.6267, 0.6885], ["O", 0.4311, 0.4152, 0.8015], ["Pr", 0.3138, 0.9338, 0.7874], ["O", 0.2508, 0.8119, 0.9], ["O", 0.4567, 0.1778, 0.7805], ["Pr", 0.087, 0.9221, 0.8604], ["O", 0.1616, 0.7964, 0.8352], ["O", 0.5998, 0.5806, 0.9082], ["Pr", 0.6239, 0.3663, 0.8126], ["O", 0.1854, 0.8803, 0.6353], ["Ga", 0.5228, 0.3512, 0.9487], ["O", 0.1128, 0.3835, 0.7512], ["Pr", 0.3082, 0.3291, 0.8452], ["O", 0.8881, 0.2093, 0.9031], ["Pr", 0.2461, 0.659, 0.8567], ["Pr", 0.3164, 0.4612, 0.9238], ["Ga", 0.4128, 0.0626, 0.7118], ["O", 0.5879, 0.4711, 0.8542], ["O", 0.5263, 0.6753, 0.6899], ["Pr", 0.7264, 0.2296, 0.9282], ["O", 0.7349, 0.8214, 0.9616], ["O", 0.6933, 0.482, 0.6843], ["Ga", 0.8534, 0.3984, 0.8603], ["O", 0.6764, 0.2516, 0.8601], ["O", 0.4823, 0.983, 0.8217], ["Pr", 0.0518, 0.6972, 0.6636], ["O", 0.6628, 0.8316, 0.6337], ["O", 0.8291, 0.4847, 0.8934], ["O", 0.9845, 0.5006, 0.6354], ["O", 0.3717, 0.5488, 0.8606], ["O", 0.4983, 0.9657, 0.6975], ["Pr", 0.9184, 0.03, 0.9284], ["Ga", 0.4296, 0.8382, 0.9114], ["Pr", 0.7502, 0.492, 0.7352], ["O", 0.0185, 0.3938, 0.8529], ["Pr", 0.0391, 0.6388, 0.9244], ["O", 0.8295, 0.6447, 0.6349], ["O", 0.8061, 0.1183, 0.8088], ["O", 0.5937, 0.2154, 0.7233], ["O", 0.6759, 0.353, 0.9639], ["O", 0.1465, 0.5168, 0.9029], ["Ga", 0.6301, 0.7318, 0.9303], ["O", 0.1704, 0.2632, 0.8908], ["Ga", 0.6435, 0.4567, 0.8896], ["O", 0.9591, 0.9784, 0.6339], ["Ga", 0.6788, 0.4697, 0.6456], ["O", 0.4758, 0.4293, 0.74], ["O", 0.0409, 0.8979, 0.9075], ["Pr", 0.5627, 0.6331, 0.7765], ["O", 0.1823, 0.3539, 0.9601], ["Pr", 0.2792, 0.256, 0.7672], ["O", 0.5244, 0.4869, 0.6372], ["O", 0.3764, 0.1656, 0.6858], ["Ga", 0.0426, 0.2533, 0.7211], ["Pr", 0.4369, 0.4271, 0.693], ["O", 0.063, 0.0135, 0.9621], ["O", 0.0971, 0.9302, 0.7857], ["Pr", 0.6326, 0.8833, 0.7278], ["Pr", 0.6846, 0.1777, 0.6724], ["O", 0.4328, 0.708, 0.7497], ["O", 0.5356, 0.0057, 0.6369], ["O", 0.5045, 0.024, 0.9208], ["O", 0.1271, 0.2306, 0.8073], ["Pr", 0.0973, 0.4019, 0.6599], ["O", 0.5273, 0.3006, 0.9116], ["O", 0.3717, 0.1927, 0.9634], ["O", 0.9772, 0.4958, 0.9603], ["O", 0.1819, 0.8157, 0.9606], ["Pr", 0.9168, 0.9884, 0.8002], ["Pr", 0.248, 0.0059, 0.9324], ["O", 0.8504, 0.178, 0.6349], ["O", 0.4764, 0.8312, 0.8736], ["O", 0.5755, 1.0, 0.7666], ["O", 0.4498, 0.713, 0.9337], ["Pr", 0.1698, 0.0858, 0.6619], ["Ga", 0.052, 0.3338, 0.8873], ["O", 0.7284, 0.8658, 0.9028], ["O", 0.61, 0.8059, 0.8142], ["O", 0.6639, 0.3095, 0.6331]]}, "structure_after_r2scan": {"lattice_angstrom": [[9.567, 5.524, 0.0], [-9.567, 5.524, 0.0], [0.0, 0.0, 47.098]], "sites_fractional": [["Ga", 0.9971, 0.505, 0.5961], ["Ga", 0.1722, 0.8341, 0.5974], ["Ga", 0.9933, 0.995, 0.5965], ["Ga", 0.1706, 0.3268, 0.5978], ["Ga", 0.3235, 0.6534, 0.5952], ["Ga", 0.3334, 0.1647, 0.5891], ["Ga", 0.4989, 0.4997, 0.598], ["Ga", 0.6606, 0.8297, 0.5946], ["Ga", 0.5065, 0.001, 0.598], ["Ga", 0.667, 0.3271, 0.595], ["Ga", 0.8324, 0.6663, 0.5956], ["Ga", 0.8375, 0.1745, 0.5947], ["N", 0.1644, 0.6674, 0.5815], ["N", 0.3387, 0.0002, 0.5825], ["N", 0.1629, 0.1586, 0.5819], ["N", 0.3337, 0.4914, 0.582], ["N", 0.492, 0.8275, 0.5825], ["N", 0.5006, 0.3332, 0.5825], ["N", 0.6648, 0.6648, 0.5822], ["N", 0.8308, 0.0013, 0.5819], ["N", 0.668, 0.1649, 0.5813], ["N", 0.8284, 0.4981, 0.5815], ["N", 0.0018, 0.8327, 0.5832], ["N", 0.0074, 0.3391, 0.5831], ["Ga", 0.1662, 0.6667, 0.5408], ["Ga", 0.3342, 0.998, 0.5405], ["Ga", 0.1644, 0.1659, 0.5402], ["Ga", 0.3337, 0.4987, 0.541], ["Ga", 0.4985, 0.8326, 0.5412], ["Ga", 0.5018, 0.3356, 0.5404], ["Ga", 0.6663, 0.6662, 0.5409], ["Ga", 0.8328, 0.0003, 0.5407], ["Ga", 0.6666, 0.166, 0.5404], ["Ga", 0.8332, 0.5002, 0.5406], ["Ga", 0.0005, 0.8332, 0.5414], ["Ga", 0.0017, 0.335, 0.5414], ["N", 0.0, 0.5, 0.527], ["N", 0.1667, 0.8333, 0.527], ["N", 0.0, 0.0, 0.527], ["N", 0.1667, 0.3333, 0.527], ["N", 0.3333, 0.6667, 0.527], ["N", 0.3333, 0.1667, 0.527], ["N", 0.5, 0.5, 0.527], ["N", 0.6667, 0.8333, 0.527], ["N", 0.5, 0.0, 0.527], ["N", 0.6667, 0.3333, 0.527], ["N", 0.8333, 0.6667, 0.527], ["N", 0.8333, 0.1667, 0.527], ["Ga", 0.0, 0.5, 0.4854], ["Ga", 0.1667, 0.8333, 0.4854], ["Ga", 0.0, 0.0, 0.4854], ["Ga", 0.1667, 0.3333, 0.4854], ["Ga", 0.3333, 0.6667, 0.4854], ["Ga", 0.3333, 0.1667, 0.4854], ["Ga", 0.5, 0.5, 0.4854], ["Ga", 0.6667, 0.8333, 0.4854], ["Ga", 0.5, 0.0, 0.4854], ["Ga", 0.6667, 0.3333, 0.4854], ["Ga", 0.8333, 0.6667, 0.4854], ["Ga", 0.8333, 0.1667, 0.4854], ["N", 0.1667, 0.6667, 0.4718], ["N", 0.3333, 1.0, 0.4718], ["N", 0.1667, 0.1667, 0.4718], ["N", 0.3333, 0.5, 0.4718], ["N", 0.5, 0.8333, 0.4718], ["N", 0.5, 0.3333, 0.4718], ["N", 0.6667, 0.6667, 0.4718], ["N", 0.8333, 1.0, 0.4718], ["N", 0.6667, 0.1667, 0.4718], ["N", 0.8333, 0.5, 0.4718], ["N", 0.0, 0.8333, 0.4718], ["N", 1.0, 0.3333, 0.4718], ["Ga", 0.1667, 0.6667, 0.4303], ["Ga", 0.3333, 1.0, 0.4303], ["Ga", 0.1667, 0.1667, 0.4303], ["Ga", 0.3333, 0.5, 0.4303], ["Ga", 0.5, 0.8333, 0.4303], ["Ga", 0.5, 0.3333, 0.4303], ["Ga", 0.6667, 0.6667, 0.4303], ["Ga", 0.8333, 1.0, 0.4303], ["Ga", 0.6667, 0.1667, 0.4303], ["Ga", 0.8333, 0.5, 0.4303], ["Ga", 0.0, 0.8333, 0.4303], ["Ga", 1.0, 0.3333, 0.4303], ["N", 0.0, 0.5, 0.4167], ["N", 0.1667, 0.8333, 0.4167], ["N", 0.0, 0.0, 0.4167], ["N", 0.1667, 0.3333, 0.4167], ["N", 0.3333, 0.6667, 0.4167], ["N", 0.3333, 0.1667, 0.4167], ["N", 0.5, 0.5, 0.4167], ["N", 0.6667, 0.8333, 0.4167], ["N", 0.5, 0.0, 0.4167], ["N", 0.6667, 0.3333, 0.4167], ["N", 0.8333, 0.6667, 0.4167], ["N", 0.8333, 0.1667, 0.4167], ["Ga", 0.0, 0.5, 0.3751], ["Ga", 0.1667, 0.8333, 0.3751], ["Ga", 0.0, 0.0, 0.3751], ["Ga", 0.1667, 0.3333, 0.3751], ["Ga", 0.3333, 0.6667, 0.3751], ["Ga", 0.3333, 0.1667, 0.3751], ["Ga", 0.5, 0.5, 0.3751], ["Ga", 0.6667, 0.8333, 0.3751], ["Ga", 0.5, 0.0, 0.3751], ["Ga", 0.6667, 0.3333, 0.3751], ["Ga", 0.8333, 0.6667, 0.3751], ["Ga", 0.8333, 0.1667, 0.3751], ["N", 0.1667, 0.6667, 0.3616], ["N", 0.3333, 1.0, 0.3616], ["N", 0.1667, 0.1667, 0.3616], ["N", 0.3333, 0.5, 0.3616], ["N", 0.5, 0.8333, 0.3616], ["N", 0.5, 0.3333, 0.3616], ["N", 0.6667, 0.6667, 0.3616], ["N", 0.8333, 1.0, 0.3616], ["N", 0.6667, 0.1667, 0.3616], ["N", 0.8333, 0.5, 0.3616], ["N", 0.0, 0.8333, 0.3616], ["N", 1.0, 0.3333, 0.3616], ["H", 0.3333, 1.0, 0.3399], ["H", 0.1667, 0.1667, 0.3399], ["H", 0.3333, 0.5, 0.3399], ["H", 0.5, 0.8333, 0.3399], ["H", 0.6667, 0.6667, 0.3399], ["H", 0.6667, 0.1667, 0.3399], ["H", 0.8333, 0.5, 0.3399], ["H", 0.0, 0.8333, 0.3399], ["H", 1.0, 0.3333, 0.3399], ["Ga", 0.9973, 0.4956, 0.9971], ["Ga", 0.1656, 0.8294, 0.9975], ["Ga", 0.0091, 0.0058, 0.9985], ["Ga", 0.1653, 0.3336, 0.997], ["Ga", 0.3332, 0.6657, 0.0047], ["Ga", 0.3349, 0.1731, 0.0011], ["Ga", 0.4996, 0.5015, 0.9999], ["Ga", 0.6803, 0.8368, 0.9966], ["Ga", 0.5023, 0.0036, 0.0052], ["Ga", 0.6688, 0.3372, 0.0011], ["Ga", 0.8343, 0.6665, 0.0064], ["Ga", 0.8314, 0.1632, 0.9969], ["N", 0.1664, 0.6649, 0.013], ["N", 0.332, 0.9989, 0.013], ["N", 0.1703, 0.173, 0.0143], ["N", 0.3344, 0.5016, 0.0139], ["N", 0.5061, 0.8349, 0.0111], ["N", 0.5028, 0.3379, 0.0148], ["N", 0.6668, 0.6675, 0.0139], ["N", 0.8384, 0.0008, 0.0129], ["N", 0.668, 0.1689, 0.014], ["N", 0.8356, 0.5009, 0.0148], ["N", 0.0032, 0.8338, 0.0133], ["N", 0.9967, 0.3309, 0.0123], ["Ga", 0.1646, 0.6658, 0.0548], ["Ga", 0.3317, 0.0001, 0.0551], ["Ga", 0.1666, 0.1682, 0.0548], ["Ga", 0.3325, 0.4977, 0.0553], ["Ga", 0.5022, 0.8333, 0.0554], ["Ga", 0.5004, 0.3341, 0.0553], ["Ga", 0.6653, 0.6666, 0.0554], ["Ga", 0.8348, 0.001, 0.0539], ["Ga", 0.6692, 0.1687, 0.0554], ["Ga", 0.834, 0.499, 0.0558], ["Ga", 0.0017, 0.8355, 0.0551], ["Ga", 0.9996, 0.3326, 0.0536], ["N", 0.0, 0.5, 0.0687], ["N", 0.1667, 0.8333, 0.0687], ["N", 0.0, 0.0, 0.0687], ["N", 0.1667, 0.3333, 0.0687], ["N", 0.3333, 0.6667, 0.0687], ["N", 0.3333, 0.1667, 0.0687], ["N", 0.5, 0.5, 0.0687], ["N", 0.6667, 0.8333, 0.0687], ["N", 0.5, 0.0, 0.0687], ["N", 0.6667, 0.3333, 0.0687], ["N", 0.8333, 0.6667, 0.0687], ["N", 0.8333, 0.1667, 0.0687], ["Ga", 0.0, 0.5, 0.1103], ["Ga", 0.1667, 0.8333, 0.1103], ["Ga", 0.0, 0.0, 0.1103], ["Ga", 0.1667, 0.3333, 0.1103], ["Ga", 0.3333, 0.6667, 0.1103], ["Ga", 0.3333, 0.1667, 0.1103], ["Ga", 0.5, 0.5, 0.1103], ["Ga", 0.6667, 0.8333, 0.1103], ["Ga", 0.5, 0.0, 0.1103], ["Ga", 0.6667, 0.3333, 0.1103], ["Ga", 0.8333, 0.6667, 0.1103], ["Ga", 0.8333, 0.1667, 0.1103], ["N", 0.1667, 0.6667, 0.1239], ["N", 0.3333, 1.0, 0.1239], ["N", 0.1667, 0.1667, 0.1239], ["N", 0.3333, 0.5, 0.1239], ["N", 0.5, 0.8333, 0.1239], ["N", 0.5, 0.3333, 0.1239], ["N", 0.6667, 0.6667, 0.1239], ["N", 0.8333, 1.0, 0.1239], ["N", 0.6667, 0.1667, 0.1239], ["N", 0.8333, 0.5, 0.1239], ["N", 0.0, 0.8333, 0.1239], ["N", 1.0, 0.3333, 0.1239], ["Ga", 0.1667, 0.6667, 0.1654], ["Ga", 0.3333, 1.0, 0.1654], ["Ga", 0.1667, 0.1667, 0.1654], ["Ga", 0.3333, 0.5, 0.1654], ["Ga", 0.5, 0.8333, 0.1654], ["Ga", 0.5, 0.3333, 0.1654], ["Ga", 0.6667, 0.6667, 0.1654], ["Ga", 0.8333, 1.0, 0.1654], ["Ga", 0.6667, 0.1667, 0.1654], ["Ga", 0.8333, 0.5, 0.1654], ["Ga", 0.0, 0.8333, 0.1654], ["Ga", 1.0, 0.3333, 0.1654], ["N", 0.0, 0.5, 0.179], ["N", 0.1667, 0.8333, 0.179], ["N", 0.0, 0.0, 0.179], ["N", 0.1667, 0.3333, 0.179], ["N", 0.3333, 0.6667, 0.179], ["N", 0.3333, 0.1667, 0.179], ["N", 0.5, 0.5, 0.179], ["N", 0.6667, 0.8333, 0.179], ["N", 0.5, 0.0, 0.179], ["N", 0.6667, 0.3333, 0.179], ["N", 0.8333, 0.6667, 0.179], ["N", 0.8333, 0.1667, 0.179], ["Ga", 0.0, 0.5, 0.2206], ["Ga", 0.1667, 0.8333, 0.2206], ["Ga", 0.0, 0.0, 0.2206], ["Ga", 0.1667, 0.3333, 0.2206], ["Ga", 0.3333, 0.6667, 0.2206], ["Ga", 0.3333, 0.1667, 0.2206], ["Ga", 0.5, 0.5, 0.2206], ["Ga", 0.6667, 0.8333, 0.2206], ["Ga", 0.5, 0.0, 0.2206], ["Ga", 0.6667, 0.3333, 0.2206], ["Ga", 0.8333, 0.6667, 0.2206], ["Ga", 0.8333, 0.1667, 0.2206], ["N", 0.1667, 0.6667, 0.2342], ["N", 0.3333, 1.0, 0.2342], ["N", 0.1667, 0.1667, 0.2342], ["N", 0.3333, 0.5, 0.2342], ["N", 0.5, 0.8333, 0.2342], ["N", 0.5, 0.3333, 0.2342], ["N", 0.6667, 0.6667, 0.2342], ["N", 0.8333, 1.0, 0.2342], ["N", 0.6667, 0.1667, 0.2342], ["N", 0.8333, 0.5, 0.2342], ["N", 0.0, 0.8333, 0.2342], ["N", 1.0, 0.3333, 0.2342], ["H", 0.3333, 1.0, 0.2558], ["H", 0.1667, 0.1667, 0.2558], ["H", 0.3333, 0.5, 0.2558], ["H", 0.5, 0.8333, 0.2558], ["H", 0.6667, 0.6667, 0.2558], ["H", 0.6667, 0.1667, 0.2558], ["H", 0.8333, 0.5, 0.2558], ["H", 0.0, 0.8333, 0.2558], ["H", 1.0, 0.3333, 0.2558], ["Pr", 0.1713, 0.626, 0.7396], ["O", 0.4961, 0.5005, 0.9609], ["O", 0.8545, 0.8416, 0.839], ["Pr", 0.7371, 0.7543, 0.6738], ["O", 0.8364, 0.4761, 0.8252], ["O", 0.7449, 0.344, 0.7714], ["O", 0.9852, 0.8742, 0.6876], ["O", 0.2833, 0.124, 0.8546], ["O", 0.9085, 0.2961, 0.6961], ["O", 0.0577, 0.128, 0.7308], ["Pr", 0.6038, 0.7465, 0.8589], ["Pr", 0.9575, 0.8808, 0.7373], ["O", 0.7632, 0.9924, 0.6828], ["O", 0.7735, 0.9075, 0.7625], ["Pr", 0.9541, 0.6834, 0.7978], ["O", 0.7811, 0.1216, 0.9604], ["Ga", 0.61, 0.9967, 0.8021], ["Ga", 0.8098, 0.0137, 0.6447], ["O", 0.1722, 0.2882, 0.6357], ["O", 0.7209, 0.7182, 0.7235], ["O", 0.1871, 0.3418, 0.6949], ["O", 0.287, 0.6051, 0.6323], ["Ga", 0.5895, 0.1896, 0.758], ["O", 0.7149, 0.5848, 0.7825], ["Pr", 0.4031, 0.7985, 0.6607], ["Pr", 0.9663, 0.3617, 0.7974], ["O", 0.1152, 0.6118, 0.7894], ["O", 0.2649, 0.9616, 0.7366], ["O", 0.9621, 0.6632, 0.7442], ["Pr", 0.4576, 0.0717, 0.8653], ["O", 0.173, 0.6398, 0.6876], ["O", 0.4154, 0.4342, 0.7993], ["Pr", 0.2942, 0.9539, 0.7861], ["O", 0.2288, 0.8249, 0.898], ["O", 0.4341, 0.1954, 0.7765], ["Pr", 0.0683, 0.9215, 0.8602], ["O", 0.149, 0.8073, 0.8325], ["O", 0.5713, 0.5918, 0.9051], ["Pr", 0.6015, 0.382, 0.8085], ["O", 0.198, 0.8525, 0.6359], ["Ga", 0.5125, 0.3515, 0.9488], ["O", 0.0871, 0.3879, 0.7514], ["Pr", 0.2922, 0.3416, 0.8431], ["O", 0.8931, 0.2212, 0.9057], ["Pr", 0.2242, 0.6673, 0.8563], ["Pr", 0.3103, 0.4759, 0.9225], ["Ga", 0.397, 0.0743, 0.7106], ["O", 0.5582, 0.4531, 0.8532], ["O", 0.5058, 0.6948, 0.6874], ["Pr", 0.7052, 0.2273, 0.9245], ["O", 0.7215, 0.8206, 0.9599], ["O", 0.6853, 0.5073, 0.6845], ["Ga", 0.8329, 0.4087, 0.8605], ["O", 0.6792, 0.2479, 0.8716], ["O", 0.4807, 0.0317, 0.8192], ["Pr", 0.0307, 0.709, 0.6651], ["O", 0.6609, 0.8426, 0.6334], ["O", 0.8182, 0.5139, 0.892], ["O", 0.9788, 0.5196, 0.6342], ["O", 0.3618, 0.5687, 0.8562], ["O", 0.4877, 0.9803, 0.6966], ["Pr", 0.9011, 0.0331, 0.928], ["Ga", 0.4081, 0.8485, 0.9097], ["Pr", 0.7205, 0.5019, 0.7349], ["O", 0.0049, 0.4131, 0.8534], ["Pr", 0.0248, 0.6469, 0.9234], ["O", 0.8193, 0.6544, 0.6352], ["O", 0.7898, 0.1359, 0.8082], ["O", 0.5801, 0.2308, 0.7204], ["O", 0.6658, 0.3483, 0.9627], ["O", 0.1391, 0.5357, 0.9027], ["Ga", 0.612, 0.7447, 0.9284], ["O", 0.1745, 0.2962, 0.8892], ["Ga", 0.6252, 0.4688, 0.889], ["O", 0.9607, 0.9884, 0.6353], ["Ga", 0.6727, 0.4774, 0.6463], ["O", 0.461, 0.4434, 0.7384], ["O", 0.0217, 0.9108, 0.9075], ["Pr", 0.545, 0.6501, 0.7757], ["O", 0.1778, 0.3651, 0.9599], ["Pr", 0.2633, 0.2741, 0.7645], ["O", 0.5189, 0.4936, 0.637], ["O", 0.3482, 0.1725, 0.6857], ["Ga", 0.0275, 0.2725, 0.7199], ["Pr", 0.4269, 0.4538, 0.6911], ["O", 0.0521, 0.0215, 0.9616], ["O", 0.0686, 0.9362, 0.7848], ["Pr", 0.6084, 0.8848, 0.726], ["Pr", 0.6791, 0.1787, 0.6728], ["O", 0.4073, 0.7135, 0.7484], ["O", 0.5319, 0.0126, 0.6361], ["O", 0.4794, 0.0328, 0.9196], ["O", 0.1069, 0.2422, 0.8059], ["Pr", 0.0894, 0.4225, 0.6584], ["O", 0.5169, 0.3128, 0.9114], ["O", 0.3621, 0.1925, 0.9631], ["O", 0.9677, 0.5091, 0.9605], ["O", 0.1734, 0.8223, 0.9594], ["Pr", 0.8967, 0.0008, 0.8028], ["Pr", 0.2306, 0.0114, 0.9315], ["O", 0.8479, 0.188, 0.6345], ["O", 0.4556, 0.8484, 0.8717], ["O", 0.5566, 0.0122, 0.7644], ["O", 0.4315, 0.7258, 0.9326], ["Pr", 0.1291, 0.1123, 0.6735], ["Ga", 0.0433, 0.3513, 0.8873], ["O", 0.7063, 0.8806, 0.9017], ["O", 0.5943, 0.8278, 0.8124], ["O", 0.6615, 0.3181, 0.6343]]}, "definitions": "The barrier for holes is the channel's valence edge less the insulator's, and that for electrons is the insulator's conduction edge less the channel's. By our own rule, the glass's valence edge passes over one filled level for every 20 anions, which in oxides usually puts it 0.2 to 0.7 eV under the highest, and with nitrogen can put it further. Its conduction edge passes over up to as many empty levels that are spread over fewer than ten atoms.", "run_times": ["r²SCAN and HSE06 on the channel's crystal in our DFT code (4 atoms): 11 s on 16 vCPUs (Intel Xeon).", "melt, quench and vibrations of the glass with PET-MAD, 6 runs (100 atoms): 1,234 to 2,004 s each on 4 vCPUs (AMD EPYC, Intel Xeon).", "r²SCAN relaxation of the glass in our DFT code, 6 runs (100 atoms): 270 to 1,003 s each on 16 vCPUs (AMD EPYC, Intel Xeon).", "levels of the glass in our DFT code, once with HSE06 and twice with dielectric-dependent PBE0, 6 runs (100 atoms): 258 to 734 s each on 16 vCPUs (AMD EPYC, Intel Xeon).", "melt and quench of the insulator on the channel with PET-MAD, 10 runs (277 atoms): 893 to 1,693 s each on 16 vCPUs (AMD EPYC, Intel Xeon).", "r²SCAN relaxation of the stack in our DFT code, 10 runs (367 atoms): 499 to 2,370 s each on 16 vCPUs (AMD EPYC, Intel Xeon)."]}